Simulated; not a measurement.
{"title": "Infrared bands before and after a step. Si₂H₆(g) → Si₂H₅* + H*, at the two atoms of one dimer (bare Si and bare Ge) on Si(001)-2×1", "sort": "dissociative adsorption", "process": "epitaxy on Si from the vapour, or its doping, pretreatment or contamination", "equation": "Si₂H₆(g) → Si₂H₅* + H*", "surface": "Si(001)-2×1: rows of dimers, eight to a cell. It is clean. The site is the two atoms of one dimer (Si and Ge), which are bare. In the equation, * marks a group on the surface.", "molecules": ["disilane"], "series": [{"series": "dissociative adsorption, as the site's atoms change (reaction: Si₂H₆(g) → Si₂H₅* + H*; crystal: Si; face: (001)-2×1; cover of the other sites: none; site: the two atoms of one dimer)", "what_changes": "the site's atoms", "here": "at the two atoms of one dimer (bare Si and bare Ge)"}, {"series": "dissociative adsorption, as the reaction changes (crystal: Si; face: (001)-2×1; cover of the other sites: none; at the two atoms of one dimer (bare Si and bare Ge))", "what_changes": "the reaction", "here": "Si₂H₆(g) → Si₂H₅* + H*"}, {"series": "dissociative adsorption, as the crystal changes (reaction: Si₂H₆(g) → Si₂H₅* + H*; face: (001)-2×1; cover of the other sites: none; strain: that of growth on Si; at the two atoms of one dimer (bare Si and bare Ge))", "what_changes": "the crystal", "here": "Si"}, {"series": "dissociative adsorption, as the cover of the other sites changes (reaction: Si₂H₆(g) → Si₂H₅* + H*; crystal: Si; face: (001)-2×1; at the two atoms of one dimer (bare Si and bare Ge))", "what_changes": "the cover of the other sites", "here": "none"}, {"series": "dissociative adsorption, as the site changes (reaction: Si₂H₆(g) → Si₂H₅* + H*; crystal: Si; face: (001)-2×1; cover of the other sites: none; site's atoms: Si and Ge)", "what_changes": "the site", "here": "at the two atoms of one dimer (bare Si and bare Ge)"}], "method": {"structures": "The slab has 7 atomic layers, and was built at the bulk's r²SCAN+rVV10 lattice constants. Its lowest two layers are held, as is the underside's ending of H. The top's reconstruction and cover were chosen, and weren't tested against others. A learned potential (or in a few steps a rule) proposed the step's product, and r²SCAN+rVV10 in our DFT code relaxed it and the surface before the step. Lower forms may exist. The periodic cell is 15.37 by 15.37 Å at 90°, with about 10 Å of vacuum along z. For this record each method relaxed all but the 64 held atoms again, in that same cell, by our quasi-Newton optimiser on VASP's forces, to 0.015 eV/Å unless a doubt says otherwise.", "dft": "Plane-wave PAW DFT in VASP 6.6.1, with a cutoff of 520 eV, the single k-point (0.25, 0.25), Gaussian smearing of 0.02 eV, a dipole correction, and no spin unless a note says so. A value is r²SCAN+rVV10's unless it names another method.", "vibrations": "Each method's force constants are from central differences of its forces, at ±0.03 Å, or ±0.015 Å for an H on C, N, O, F or another H. Only the atoms whose positions are listed move: the added and the reacting groups, some other groups whose bond to H the step stretches, shortens or turns, and some of the atoms that hold them. The others are held in place, and atoms that a translation of the slab relates share their constants.", "bands": "A band gathers nearby modes with one assignment, and gives their summed intensity and their mean wavenumber, weighted by the intensities of r²SCAN+rVV10's modes. Another method's modes, and those with every moving H replaced by D, are matched by overlap, and left out where that is poor. Modes under 300 cm⁻¹ aren't given, nor the slab's own, nor most that are dark because like groups move out of phase. A band's coupling is the kinetic energy that the held neighbours would have as free masses, as a share of its own. It's stated from 4%, where the band is less sure, and the band is left out from 8%, or from 30% for a ligand's own motion. Some that are given still lie among the slab's own phonons, and would mix with them.", "assignments": "Our code makes the assignments, by each bond's share of the potential energy and the bends' kinetic energies. Shares are rough for bends, and for bonds in a ring or a bridge, so a name with a share under half is unsure too. “On” lists a group's bonded neighbours, and a dash says nothing of a bond's order. Symmetric and antisymmetric compare a bridge's bonds to like atoms, and otherwise the like bonds of the atom that is named first. A force constant is the Cartesian one between the bond's two atoms, along the bond, and not a valence one.", "intensities": "An intensity is the usual double-harmonic one, per mole of cells, for only the named directions of the field. The normal one is from the slope of the whole cell's dipole, so it includes the slab's screening, and is that for a field in the vacuum. That slope is found from the forces in fields of ±0.1 V/Å. The in-plane one sums both directions, from PBEsol's Born charges by perturbation theory, with no dipole correction. These are rough on so few k-points, and what their sum misses zero by is taken off the slab's own heavy atoms. ", "anharmonicity": "“With anharmonicity” is an estimate for stretches of H, which takes each bond as a Morse oscillator whose exponent is from DFT's forces at ±0.06 Å, with one exponent for all of a carbon's H. It's rough for hydrogen-bonded groups."}, "known_errors": ["Against 31 measured bands of groups on semiconductors, r²SCAN+rVV10's wavenumbers (with anharmonicity for stretches of H, and otherwise harmonic) are a median 0.6% off, or 12 cm⁻¹, with 12 too high. 30 are within 6%, and the worst is 7% off. Of 23 differences of 20 cm⁻¹ or more between like bands, 23 have the right sign, and their median error is 30%. That passed our marks, which were a median of 2.5%, nine in ten within 6%, four signs in five, and differences to 50%.", "Intensities weren't checked on surfaces. In 21 measured bands of 8 small gases, r²SCAN+rVV10's are a median 18% off, and lie between 0.7 and 1.6 times the measured ones, which are themselves unsure by 10 to 20%.", "On 10 structures, letting one more shell of atoms move moved the bands above 1200 cm⁻¹ by a median of under 0.1% (at most 0.9%), and moved or split the lower ones by a median 0.7% (at most 7.4%). The former's intensities of over 10 km/mol changed by a median of under 1% (at most 87%).", "On 10 structures, a cutoff of 800 eV with finer grids (or on a metal a finer k-mesh and semicore shells) moved the bands above 1200 cm⁻¹ by a median 0.4% (at most 0.9%), and moved or split the lower ones by a median 0.2% (at most 2.1%). The former's intensities of over 10 km/mol changed by a median 3% (at most 25%).", "Wavenumbers are unscaled, and are for this one structure at rest, with its periodic images moving in phase. Overtones, Fermi resonances, line widths, temperature, other conformers and sites, and coupling to groups that are held are all left out."], "after_the_step": {"moving_atoms": "GeSi₃H₆", "modes_given": "20 of 30", "bands": [{"assignment": "antisymmetric Si–H stretch of SiH₂ on Si", "at": "Si145", "mixed_with": "Si–H stretch of SiH₂ on Ge and Si (19%)", "modes": 1, "harmonic_per_cm": {"r²SCAN+rVV10": 2219, "rev-vdW-DF2": 2147, "PBEsol": 2136}, "with_anharmonicity_per_cm": 2140, "harmonic_with_D_per_cm": 1603, "normal_intensity_km_per_mol": {"r²SCAN+rVV10": 42, "rev-vdW-DF2": 44, "PBEsol": 18}, "in_plane_intensity_km_per_mol": {"PBEsol": 38}, "bond_Å": {"r²SCAN+rVV10": 1.484, "rev-vdW-DF2": 1.496, "PBEsol": 1.502}, "force_constant_eV_per_Å2": 16.8}, {"assignment": "antisymmetric Si–H stretch of SiH₂ on Ge and Si", "at": "Si146", "mixed_with": "Si–H stretch of SiH₂ on Si (20%)", "modes": 1, "harmonic_per_cm": {"r²SCAN+rVV10": 2210, "rev-vdW-DF2": 2139, "PBEsol": 2147}, "with_anharmonicity_per_cm": 2132, "harmonic_with_D_per_cm": 1595, "normal_intensity_km_per_mol": {"r²SCAN+rVV10": 2.0, "rev-vdW-DF2": 2.4, "PBEsol": 20}, "in_plane_intensity_km_per_mol": {"PBEsol": 17}, "bond_Å": {"r²SCAN+rVV10": 1.485, "rev-vdW-DF2": 1.496, "PBEsol": 1.499}, "force_constant_eV_per_Å2": 16.8}, {"assignment": "symmetric Si–H stretch of SiH₂ on Si", "at": "Si145", "modes": 1, "harmonic_per_cm": {"r²SCAN+rVV10": 2188, "rev-vdW-DF2": 2114, "PBEsol": 2081}, "with_anharmonicity_per_cm": 2104, "harmonic_with_D_per_cm": 1566, "normal_intensity_km_per_mol": {"r²SCAN+rVV10": 6.9, "rev-vdW-DF2": 7.4, "PBEsol": 0.2}, "in_plane_intensity_km_per_mol": {"PBEsol": 9.0}, "bond_Å": {"r²SCAN+rVV10": 1.484, "rev-vdW-DF2": 1.496, "PBEsol": 1.504}, "force_constant_eV_per_Å2": 16.7}, {"assignment": "Si–H stretch of SiH₂ on Ge and Si", "at": "Si146", "modes": 1, "harmonic_per_cm": {"r²SCAN+rVV10": 2180, "rev-vdW-DF2": 2108, "PBEsol": 2122}, "with_anharmonicity_per_cm": 2101, "harmonic_with_D_per_cm": 1561, "normal_intensity_km_per_mol": {"r²SCAN+rVV10": 6.4, "rev-vdW-DF2": 5.4, "PBEsol": 10}, "in_plane_intensity_km_per_mol": {"PBEsol": 63}, "bond_Å": {"r²SCAN+rVV10": 1.488, "rev-vdW-DF2": 1.5, "PBEsol": 1.502}, "force_constant_eV_per_Å2": 16.4}, {"assignment": "Si–H stretch of SiH on Ge and two Si", "at": "Si11", "modes": 1, "harmonic_per_cm": {"r²SCAN+rVV10": 2156, "rev-vdW-DF2": 2076, "PBEsol": 2089}, "with_anharmonicity_per_cm": 2075, "harmonic_with_D_per_cm": 1551, "normal_intensity_km_per_mol": {"r²SCAN+rVV10": 9.0, "rev-vdW-DF2": 9.1, "PBEsol": 7.5}, "in_plane_intensity_km_per_mol": {"PBEsol": 9.9}, "bond_Å": {"r²SCAN+rVV10": 1.493, "rev-vdW-DF2": 1.506, "PBEsol": 1.508}, "force_constant_eV_per_Å2": 16.1}, {"assignment": "antisymmetric stretch of H on two Si", "at": "H151", "modes": 1, "harmonic_per_cm": {"r²SCAN+rVV10": 1788, "rev-vdW-DF2": 1734, "PBEsol": 1731}, "harmonic_with_D_per_cm": 1279, "normal_intensity_km_per_mol": {"r²SCAN+rVV10": 100, "rev-vdW-DF2": 83, "PBEsol": 67}, "in_plane_intensity_km_per_mol": {"PBEsol": 790}}, {"assignment": "symmetric stretch of H on two Si", "at": "H151", "share_percent": 69, "modes": 1, "harmonic_per_cm": {"r²SCAN+rVV10": 992, "rev-vdW-DF2": 943, "PBEsol": 970}, "harmonic_with_D_per_cm": 712, "normal_intensity_km_per_mol": {"r²SCAN+rVV10": 13, "rev-vdW-DF2": 12, "PBEsol": 12}, "in_plane_intensity_km_per_mol": {"PBEsol": 36}}, {"assignment": "scissor of SiH₂ on Ge and Si", "at": "Si146", "share_percent": 71, "mixed_with": "scissor of SiH₂ on Si (26%)", "modes": 1, "harmonic_per_cm": {"r²SCAN+rVV10": 913, "rev-vdW-DF2": 881, "PBEsol": 862}, "harmonic_with_D_per_cm": 664, "normal_intensity_km_per_mol": {"r²SCAN+rVV10": 49, "rev-vdW-DF2": 46, "PBEsol": 42}, "in_plane_intensity_km_per_mol": {"PBEsol": 76}}, {"assignment": "scissor of SiH₂ on Si", "at": "Si145", "share_percent": 69, "mixed_with": "scissor of SiH₂ on Ge and Si (28%)", "modes": 1, "harmonic_per_cm": {"r²SCAN+rVV10": 896, "rev-vdW-DF2": 865, "PBEsol": 842}, "harmonic_with_D_per_cm": 646, "normal_intensity_km_per_mol": {"r²SCAN+rVV10": 0.2, "rev-vdW-DF2": 0.8, "PBEsol": 0.9}, "in_plane_intensity_km_per_mol": {"PBEsol": 170}}, {"assignment": "wag of SiH₂ on Si", "at": "Si145", "share_percent": 49, "mixed_with": "wag of H on two Si (29%)", "modes": 1, "harmonic_per_cm": {"r²SCAN+rVV10": 808, "rev-vdW-DF2": 786, "PBEsol": 756}, "harmonic_with_D_per_cm": 595, "normal_intensity_km_per_mol": {"r²SCAN+rVV10": 26, "rev-vdW-DF2": 23, "PBEsol": 22}, "in_plane_intensity_km_per_mol": {"PBEsol": 230}}, {"assignment": "twist of SiH₂ on Ge and Si", "at": "Si146", "share_percent": 44, "mixed_with": "wag of SiH₂ on Ge and Si (30%)", "modes": 1, "harmonic_per_cm": {"r²SCAN+rVV10": 653, "rev-vdW-DF2": 628, "PBEsol": 614}, "normal_intensity_km_per_mol": {"r²SCAN+rVV10": 0.5, "rev-vdW-DF2": 0.3, "PBEsol": 0.0}, "in_plane_intensity_km_per_mol": {"PBEsol": 140}}, {"assignment": "wag of SiH₂ on Ge and Si", "at": "Si146", "share_percent": 56, "mixed_with": "twist of SiH₂ on Ge and Si (25%)", "modes": 1, "harmonic_per_cm": {"r²SCAN+rVV10": 641, "rev-vdW-DF2": 617, "PBEsol": 599}, "normal_intensity_km_per_mol": {"r²SCAN+rVV10": 2.1, "rev-vdW-DF2": 3.0, "PBEsol": 1.8}, "in_plane_intensity_km_per_mol": {"PBEsol": 350}}, {"assignment": "bend of SiH on Ge and two Si", "at": "Si11", "modes": 2, "harmonic_per_cm": {"r²SCAN+rVV10": 619, "rev-vdW-DF2": 591, "PBEsol": 581}, "range_per_cm": [605, 626], "harmonic_with_D_per_cm": 460, "normal_intensity_km_per_mol": {"r²SCAN+rVV10": 0.4, "rev-vdW-DF2": 0.3, "PBEsol": 0.2}, "in_plane_intensity_km_per_mol": {"PBEsol": 590}}, {"assignment": "rock of SiH₂ on Si", "at": "Si145", "share_percent": 48, "mixed_with": "wag of SiH₂ on Si (17%)", "modes": 1, "harmonic_per_cm": {"r²SCAN+rVV10": 517, "rev-vdW-DF2": 486, "PBEsol": 493}, "normal_intensity_km_per_mol": {"r²SCAN+rVV10": 13, "rev-vdW-DF2": 12, "PBEsol": 10}, "in_plane_intensity_km_per_mol": {"PBEsol": 59}}, {"assignment": "wag of H on two Si", "at": "H151", "share_percent": 27, "mixed_with": "rock of SiH₂ on Ge and Si (26%); wag of SiH₂ on Si (20%)", "modes": 1, "harmonic_per_cm": {"r²SCAN+rVV10": 481, "rev-vdW-DF2": 462, "PBEsol": 448}, "harmonic_with_D_per_cm": 366, "normal_intensity_km_per_mol": {"r²SCAN+rVV10": 1.9, "rev-vdW-DF2": 2.0, "PBEsol": 1.6}, "in_plane_intensity_km_per_mol": {"PBEsol": 75}}, {"assignment": "Si–Si stretch of SiH₂ on Si", "at": "Si145", "modes": 1, "harmonic_per_cm": {"r²SCAN+rVV10": 424, "rev-vdW-DF2": 410, "PBEsol": 416}, "normal_intensity_km_per_mol": {"r²SCAN+rVV10": 1.1, "rev-vdW-DF2": 1.1, "PBEsol": 1.0}, "in_plane_intensity_km_per_mol": {"PBEsol": 4.6}, "bond_Å": {"r²SCAN+rVV10": 2.346, "rev-vdW-DF2": 2.358, "PBEsol": 2.346}, "force_constant_eV_per_Å2": 9.3}, {"assignment": "torsion of SiH₂ on Si", "at": "Si145", "share_percent": 25, "mixed_with": "rock of SiH₂ on Ge and Si (23%); Ge–Si stretch of SiH₂ on Ge and Si (17%)", "modes": 1, "harmonic_per_cm": {"r²SCAN+rVV10": 358, "rev-vdW-DF2": 339, "PBEsol": 344}, "harmonic_with_D_per_cm": 258, "normal_intensity_km_per_mol": {"r²SCAN+rVV10": 1.3, "rev-vdW-DF2": 1.3, "PBEsol": 0.2}, "in_plane_intensity_km_per_mol": {"PBEsol": 15}}, {"assignment": "Ge–Si stretch of SiH₂ on Ge and Si", "at": "Si146", "share_percent": 25, "mixed_with": "motion of the slab's own bonds (42%)", "modes": 1, "harmonic_per_cm": {"r²SCAN+rVV10": 341, "rev-vdW-DF2": 328, "PBEsol": 327}, "normal_intensity_km_per_mol": {"r²SCAN+rVV10": 0.0, "rev-vdW-DF2": 0.0, "PBEsol": 0.1}, "in_plane_intensity_km_per_mol": {"PBEsol": 4.9}, "bond_Å": {"r²SCAN+rVV10": 2.382, "rev-vdW-DF2": 2.397, "PBEsol": 2.383}, "force_constant_eV_per_Å2": 8.1}, {"assignment": "torsion of SiH₂ on Si", "at": "Si145", "share_percent": 31, "mixed_with": "motion of the slab's own bonds (39%)", "coupling_percent": 5, "modes": 1, "harmonic_per_cm": {"r²SCAN+rVV10": 322, "rev-vdW-DF2": 302, "PBEsol": 311}, "harmonic_with_D_per_cm": 245, "normal_intensity_km_per_mol": {"r²SCAN+rVV10": 0.0, "rev-vdW-DF2": 0.1, "PBEsol": 0.1}, "in_plane_intensity_km_per_mol": {"PBEsol": 25}}], "agreement": "rev-vdW-DF2's wavenumbers lie a mean 4.0% below r²SCAN+rVV10's, and it agrees on the order of 38 of 38 pairs of bands 20 to 200 cm⁻¹ apart. PBEsol's wavenumbers lie a mean 4.4% below r²SCAN+rVV10's, and it agrees on the order of 37 of 38 pairs of bands 20 to 200 cm⁻¹ apart.", "positions_Å": "Si11 8.30 7.67 13.70; Ge12 10.75 7.65 13.76; Si145 12.24 4.88 15.87; Si146 11.70 7.16 15.88; H147 7.82 7.65 15.12; H148 10.80 7.46 17.03; H149 13.00 7.85 16.09; H150 12.31 4.20 17.18; H151 11.14 4.04 15.14; H152 13.47 4.60 15.08"}, "difference_spectrum": {"about": "r²SCAN+rVV10's harmonic spectrum of the moving groups alone, after the step less before, for a field along the normal, with Gaussian lines 20 cm⁻¹ wide at half height. These are its largest peaks above 1060 cm⁻¹ that come from the bands given, each as the km/mol of one line of the same height. A band that only shifts makes a loss beside a gain, though one of the two can be too low or too weak to be listed. Gases aren't included. Nor are any groups that were held, whose intensities can change by as much or more, as an adsorbate screens or turns them.", "peaks": [{"per_cm": 2219, "gain": 43, "mostly": "antisymmetric Si–H stretch of SiH₂ on Si"}, {"per_cm": 2184, "gain": 12, "mostly": "symmetric Si–H stretch of SiH₂ on Si"}, {"per_cm": 2156, "gain": 9.1, "mostly": "Si–H stretch of SiH on Ge and two Si"}, {"per_cm": 1788, "gain": 100, "mostly": "antisymmetric stretch of H on two Si"}]}, "notes": ["No bands were calculated before the step, where the reacting site has only bare atoms."], "run_times": ["r²SCAN+rVV10 relaxation in VASP, after a rough warm-up in PBEsol (152 atoms): 835 s on 32 vCPUs (Intel Xeon).", "r²SCAN+rVV10 force constants and dipole derivatives by finite differences in VASP, after a rough warm-up in PBEsol, 3 runs (152 atoms): 7,667 to 13,310 s each on 32 vCPUs (Intel Xeon).", "r²SCAN+rVV10 forces in two fields along the normal in VASP, after a rough warm-up in PBEsol (152 atoms): 945 s on 32 vCPUs (AMD EPYC).", "rev-vdW-DF2 relaxation in VASP, after a rough warm-up in PBEsol (152 atoms): 2,365 s on 16 vCPUs (AMD EPYC).", "rev-vdW-DF2 force constants and dipole derivatives by finite differences in VASP, after a rough warm-up in PBEsol, 2 runs (152 atoms): 8,184 to 13,936 s each on 16 vCPUs (Intel Xeon).", "rev-vdW-DF2 forces in two fields along the normal in VASP, after a rough warm-up in PBEsol (152 atoms): 1,626 s on 16 vCPUs (Intel Xeon).", "PBEsol relaxation in VASP, after a rough warm-up in PBEsol (152 atoms): 1,343 s on 16 vCPUs (AMD EPYC).", "PBEsol force constants and dipole derivatives by finite differences in VASP, after a rough warm-up in PBEsol, 2 runs (152 atoms): 5,627 to 5,742 s each on 16 vCPUs (AMD EPYC, Intel Xeon).", "PBEsol Born charges by perturbation theory in VASP, after a rough warm-up in PBEsol (152 atoms): 2,588 s on 16 vCPUs (Intel Xeon).", "PBEsol forces in two fields along the normal in VASP, after a rough warm-up in PBEsol (152 atoms): 1,156 s on 16 vCPUs (AMD EPYC)."]}